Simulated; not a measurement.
{"formula": "Cr3N2", "space_group": "R-3c", "property": "surface energy and work function", "of": {"face": "(1 0 -1 0)", "termination": "half a plane of Cr3N2, with Cr3N2 at 1.38 Å beneath it as cut"}, "method": {"name": "r²SCAN on a slab", "program": "dft", "known_error": "In our r²SCAN tests on four faces of Fe and Ni, work functions were 0.25 to 1.0 eV too low, and Fe's mean surface energy matched measurement; other magnets' are untested."}, "notes": ["The slab was started in the crystal's magnetic order, and no other was tried at the face.", "The surface stress is rough: in our test on one face of a metal, it went from 0.8 to 1.9 N/m with the mesh and the thickness.", "The moments are sizes, for each element's outermost atoms, however deep those lie. Each is within a sphere whose radius is about 0.4 of its atom's shortest bond, so a change in that bond at the face changes the value by that alone.", "The cut leaves half of one plane on each side, and a face that ends in a whole plane can have very different values.", "The cut breaks 53.8 Cr–Cr (2.72 to 2.93 Å) and 22.7 Cr–N (1.96 to 2.06 Å) bonds per nm², for the two new faces together.", "The slab is bare and stoichiometric. A learned potential (PET-OMat) chose its cut and starting positions, from which r²SCAN relaxed it. A reconstruction may have been missed, and no other thickness was tried.", "The remaining notes are on the crystal's structure and ground state.", "r²SCAN can give a metal moments that are too large, or that the real one lacks, and can choose the wrong order.", "r²SCAN puts the magnetic metals Cr, Fe and Co too low in energy beside many of their compounds, so this crystal's energy above the hull may be too high."], "caution": "The crystal's structure or ground state is in some doubt; see the notes after the results.", "values": {"surface_energy_J_per_m2": 1.85, "work_function_eV": 3.78, "tensile_surface_stress_averaged_over_directions_N_per_m": 0.3, "outer_atoms_move_out_from_slab_middle_A": {"Cr": -0.12, "N": -0.06}, "moment_within_spheres_of_topmost_atoms_μB": {"Cr": 2.49}, "their_moment_within_spheres_in_the_crystal_μB": {"Cr": 2.03}}, "structure": {"cell": {"a": 4.866, "c": 14.393}, "sites": [["Cr", "18e", 0.3239, 0, 0.25], ["N", "12c", 0, 0, 0.1588]], "relaxed_in": "r²SCAN", "starting_structure": "a calculated one from the Alexandria database", "slab": {"atoms": 80, "thickness_A": 11.1, "surface_cell": {"a": 4.91, "b": 14.39, "gamma": 90.3}}}, "ground_state": {"method": "r²SCAN", "program": "dft", "energy_above_hull_meV_per_atom": 233, "magnetic_order": "ferrimagnetic", "kind_of_order_is_decided_in_this_method": false}, "notes_on_the_results": {"notes": ["Another cut of this face gives 1.94 J/m².", "The remaining notes are on the crystal's structure and ground state.", "Another structure of this formula, one from the Materials Project in space group I4/mmm, lies 149 meV per atom below the crystal.", "The magnetic order is undecided, since the lowest states are too close to rank with confidence.", "A non-collinear magnetic order, of which none was calculated, is likely to be lower.", "In its magnetic order, a distortion strains the crystal by up to 1.7% and shifts atoms by up to 0.04 Å, which is averaged out in the structure that is given."]}, "run_times": {"this_property": ["The learned potential PET-OMat, first guess at the structure, which DFT may not use (10 atoms): 9 s on 4 vCPUs (Intel Xeon).", "The learned potential PET-OMat, screening and relaxations of candidate slabs, 4 runs (at most 96 atoms): from 50 s (1 face) to 2.5 min (13 faces) on 16 vCPUs, summing to 5.6 min.", "r²SCAN relaxation in a fixed cell, 5 runs (spin-polarised, cell with vacuum): from 2.0 min (30 atoms, 64 k-points, 7 steps) to 22 min (60 atoms, 32 k-points, 13 steps) on 16 vCPUs (Intel Xeon), summing to 41 min.", "r²SCAN single point, 8 runs (spin-polarised): from 58 s (10 atoms, 2,016 k-points) to 8.2 min (80 atoms, 48 k-points, cell with vacuum) on 16 vCPUs (Intel Xeon), summing to 31 min.", "r²SCAN single point (10 atoms, 2,160 k-points, spin-polarised): 10 min on 4 vCPUs (AMD EPYC 7R43).", "Together these used 21 vCPU-hours.", "These runs were for 5 cuts of its faces together."]}}